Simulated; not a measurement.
{"formula": "TaPCl10", "space_group": "P-1", "property": "band gap", "method": {"name": "HSE06, without phonons or spin–orbit coupling, but for the values that name the coupling", "program": "dft", "known_error": ""}, "notes": ["The change that spin–orbit coupling makes to the gap is from HSE06 made self-consistent with it.", "Coordinates of k are in the reciprocal axes of the conventional cell."], "structure": {"cell": {"a": 6.781, "b": 7.129, "c": 13.305, "alpha": 89.87, "beta": 87.83, "gamma": 105.67}, "sites": [["Ta", "1a", 0, 0, 0], ["Ta", "1b", 0, 0, 0.5], ["P", "2i", 0.3731, 0.5914, 0.2397], ["Cl", "2i", 0.0886, 0.007, 0.3277], ["Cl", "2i", 0.1202, 0.2783, 0.8948], ["Cl", "2i", 0.1068, 0.5206, 0.3104], ["Cl", "2i", 0.1352, 0.8115, 0.8847], ["Cl", "2i", 0.2445, 0.3024, 0.5197], ["Cl", "2i", 0.2494, 0.8336, 0.5354], ["Cl", "2i", 0.3136, 0.0814, 0.0808], ["Cl", "2i", 0.3364, 0.5858, 0.0954], ["Cl", "2i", 0.476, 0.5946, 0.7236], ["Cl", "2i", 0.4732, 0.1503, 0.7204]], "relaxed_in": "r²SCAN+rVV10", "starting_structure": "a measured one from the Crystallography Open Database"}, "values": {"band_gap_eV": 3.89, "gap_type": "indirect", "valence_top_at": "zone-boundary point k = (0.5, 0, 0)", "conduction_bottom_at": "Γ", "least_direct_gap_eV": 3.94, "least_direct_gap_at": "zone-boundary point k = (0.5, 0, 0)", "band_gap_with_spin_orbit_eV": 3.86, "least_direct_gap_with_spin_orbit_eV": 3.9}, "ground_state": {"method": "r²SCAN+rVV10", "program": "dft", "energy_above_hull_meV_per_atom": 0, "band_gap_eV": 2.97, "band_gap_with_spin_orbit_eV": 2.95, "magnetic_order": "none"}, "run_times": {"this_property": ["HSE06 single point with band energies (24 atoms, 18 k-points, bands at 8 k-points): 28 s on 32 vCPUs (AMD EPYC).", "HSE06 single point with band energies (24 atoms, 8 k-points, bands at 1 k-point): 21 s on 16 vCPUs (AMD EPYC).", "HSE06+SOC single point with band energies (24 atoms, 8 k-points, bands at 1 k-point): 59 s on 32 vCPUs (AMD EPYC).", "Together these used 52 vCPU-minutes."]}}